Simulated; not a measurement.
{"formula": "CuZnF5", "space_group": "P2_1/c", "property": "relaxed structure and formation energy", "method": {"name": "r²SCAN", "program": "dft", "known_error": "On oxides and halides in our tests, it missed measured formation enthalpies by 0.07 eV per atom and volumes by 1% on average. Its competing phases and elements may have used any of our builds. Put on one zero, their energies agreed within 0.13 meV per atom in nine of ten, but about one magnetic run in fifty ended in another state."}, "notes": ["The hull is built from a list of measured and predicted phases of these elements, in the same method. Most of those were relaxed by a learned potential and then loosely by DFT, which in a few left the potential's cell as it was.", "In our tests the cohesive energies of 22 transition metals missed by 0.4 eV per atom on average, and a compound carries its elements' errors in proportion.", "A label such as F1 counts that element's sites, in the structure's order.", "The formation energy is relative to fcc Cu, hcp Zn and F₂ molecules.", "r²SCAN can choose the wrong magnetic order, or give one to a crystal that really has none."], "caution": "Some of these results are doubtful; see the notes after them.", "values": {"formation_energy_eV_per_atom": -2.019, "energy_above_hull_meV_per_atom": 42, "cohesive_energy_eV_per_atom": 3.41, "band_gap_eV": 1.45, "gap_is_direct": true, "least_direct_gap_eV": 1.45, "density_g_per_cm3": 4.61, "volume_Å3_per_atom": 11.52, "magnetic_order": "antiferromagnetic", "kind_of_order_is_decided_in_this_method": true, "net_moment_μB_per_formula_unit": 0.0, "dimensions_of_bonding": 3, "is_polar": false, "nearest_neighbours_Å": {"Cu–F": 1.86, "Zn–F": 1.91}, "neighbours": {"Cu": "6 F at 1.86 to 1.92 Å [CuF₆ octahedron, angles 84 to 96°]", "Zn": "7 F at 1.91 to 2.48 Å", "F1 and F3": "1 Cu at 1.86 to 1.87 Å and 1 Zn at 1.91 Å (Cu–F–Zn 147 to 159°)", "F2": "2 Cu at 1.87 and 1.88 Å (146° apart) and 1 Zn at 2.48 Å", "F4": "1 Cu at 1.88 Å and 2 Zn at 2.02 and 2.47 Å", "F5": "1 Cu at 1.92 Å and 2 Zn at 2.07 and 2.23 Å"}, "shortest_distances_of_other_pairs_Å": {"Cu–Zn": 3.4, "Zn–Zn": 3.52, "Cu–Cu": 3.58}, "lowest_mixture_of_other_formulas": [{"formula": "CuF3", "space_group": "R-3c", "share_of_atoms": 0.571, "formation_energy_eV_per_atom": -1.662, "structure_is_from": "our own calculations"}, {"formula": "ZnF2", "space_group": "P4_2/mnm", "share_of_atoms": 0.429, "formation_energy_eV_per_atom": -2.591, "structure_is_from": "the Materials Project"}], "energy_above_that_mixture_meV_per_atom": 42}, "structure": {"cell": {"a": 5.01, "b": 9.583, "c": 7.162, "beta": 110.31}, "sites": [["Cu", "4e", 0.089, 0.2446, 0.4035], ["Zn", "4e", 0.4827, 0.0088, 0.7409], ["F", "4e", 0.1327, 0.5873, 0.2008], ["F", "4e", 0.1133, 0.1935, 0.6612], ["F", "4e", 0.2391, 0.6491, 0.6446], ["F", "4e", 0.3327, 0.1044, 0.01], ["F", "4e", 0.4032, 0.1187, 0.4522]], "relaxed_in": "r²SCAN", "before_relaxation": {"source": "a calculated one from the Materials Project", "space_group": "P2_1/c", "cell": {"a": 4.979, "b": 9.589, "c": 7.111, "beta": 109.39}, "sites": [["Cu", "4e", 0.0946, 0.2437, 0.3904], ["Zn", "4e", 0.4741, 0.0121, 0.75], ["F", "4e", 0.1261, 0.5895, 0.2195], ["F", "4e", 0.1269, 0.182, 0.6501], ["F", "4e", 0.2313, 0.6485, 0.6508], ["F", "4e", 0.34, 0.1057, 0.0007], ["F", "4e", 0.412, 0.1198, 0.4333]]}}, "notes_on_the_results": {"notes": ["DFT reaches this structure both by itself and after a learned potential has taken the relaxation's first steps. No distortion of lower symmetry was looked for, except any that an order of spins or orbitals brings, so the crystal may be unstable against one.", "Through its 6 F, Cu shares edges with 2 Zn, and corners with 2 Cu (Cu–F–Cu 146°) and 4 Zn. Through its 7 F, Zn shares edges with 2 Cu and 2 Zn, and corners with 4 Cu.", "Another structure of this formula, one built by analogy with a form of CuMgF₅, in space group C2/c, lies 1 meV per atom above the crystal, which counts as a tie, and its volume is about 2% larger.", "The band gap is direct, at the zone-boundary point k = (0, 0, 0.5). The valence bands are as high at Γ, to within 0.01 eV. The conduction bands are as low at a point near k = (0.11, 0, 0.44), to within 0.01 eV. Here k is in the reciprocal axes of the conventional cell.", "Without a U, the gap in r²SCAN of a compound with moments on an open d shell can be several times too narrow."]}, "run_times": {"relaxation_and_ground_state": ["The learned potential PET-MAD, first guess at the structure, which DFT may not use (28 atoms): 22 s on 4 vCPUs (AMD EPYC).", "r²SCAN single point, 35 runs: from 8 s (28 atoms, 60 k-points, light settings) to 44 s (28 atoms, 144 k-points, spin-polarised) on 16 vCPUs, summing to 12 min.", "r²SCAN relaxation, 4 runs (28 atoms, spin-polarised): from 14 s (60 k-points, 2 steps) to 68 s (120 k-points, 9 steps) on 16 vCPUs (AMD EPYC), summing to 2.6 min.", "r²SCAN single point with band energies, 2 runs (28 atoms, 144 k-points, spin-polarised): 42 s (bands at 39 k-points) and 84 s (bands at 93 k-points) on 16 vCPUs (AMD EPYC).", "Together these used 4.4 vCPU-hours."]}}